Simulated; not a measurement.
{"formula": "RuZn5", "space_group": "Cmmm", "property": "relaxed structure and formation energy", "method": {"name": "r²SCAN", "program": "dft", "known_error": "On alloys and other crystals with few anions or none in our tests, it missed measured formation enthalpies by 0.05 eV per atom and volumes by 1.5% on average. Its competing phases and elements may have used any of our builds. Put on one zero, their energies agreed within 0.13 meV per atom in nine of ten, but about one magnetic run in fifty ended in another state."}, "notes": ["A learned potential took the relaxation's first steps, and DFT finished it. No distortion of lower symmetry was looked for, except any that an order of spins or orbitals brings, so the crystal may be unstable against one.", "The hull is built from a list of measured and predicted phases of these elements, in the same method. Most of those were relaxed by a learned potential and then loosely by DFT, which in a few left the potential's cell as it was.", "In our tests the cohesive energies of 22 transition metals missed by 0.4 eV per atom on average, and a compound carries its elements' errors in proportion.", "The states at the Fermi level are averaged over about 0.1 eV.", "A label such as Zn1 counts that element's sites, in the structure's order.", "The formation energy is relative to hcp Ru and hcp Zn.", "The calculation leaves out spin–orbit coupling, which is strong on Ru, and can change or remove the moments, and with them the order and any gap.", "r²SCAN can give a metal moments that are too large, or that the real one lacks, and can choose the wrong order."], "caution": "Some of these results are doubtful; see the notes after them.", "structure": {"cell": {"a": 3.736, "b": 11.796, "c": 3.722}, "sites": [["Ru", "2a", 0, 0, 0], ["Zn", "2c", 0.5, 0, 0.5], ["Zn", "4i", 0, 0.3353, 0], ["Zn", "4j", 0, 0.1666, 0.5]], "relaxed_in": "r²SCAN", "before_relaxation": {"source": "a calculated one from the Alexandria database", "space_group": "Cmmm", "cell": {"a": 3.697, "b": 11.786, "c": 3.912}, "sites": [["Ru", "2a", 0, 0, 0], ["Zn", "2c", 0.5, 0, 0.5], ["Zn", "4i", 0, 0.3358, 0], ["Zn", "4j", 0, 0.1646, 0.5]]}}, "values": {"formation_energy_eV_per_atom": -0.098, "energy_above_hull_meV_per_atom": 66, "cohesive_energy_eV_per_atom": 2.37, "band_gap_eV": 0.0, "states_at_fermi_level_per_eV_per_atom": 0.34, "unenhanced_sommerfeld_coefficient_mJ_per_K2_per_mol_of_atoms": 0.79, "density_g_per_cm3": 8.67, "volume_Å3_per_atom": 13.67, "magnetic_order": "antiferromagnetic", "kind_of_order_is_decided_in_this_method": false, "net_moment_μB_per_formula_unit": 0.0, "dimensions_of_bonding": 3, "is_polar": false, "nearest_neighbours_Å": {"Ru–Zn": 2.64, "Zn–Zn": 2.64}, "neighbours": {"Ru": "12 Zn (4 at 2.64, 4 at 2.69 and 4 at 2.71 Å) [cuboctahedron]", "Zn1": "4 Ru at 2.64 Å and 8 Zn (4 at 2.69 and 4 at 2.71 Å) [cuboctahedron]", "Zn2": "10 Zn at 2.64 to 2.75 Å and 2 Ru at 2.69 Å [cuboctahedron]", "Zn3": "10 Zn (4 at 2.64, 4 at 2.71 and 2 at 2.72 Å) and 2 Ru at 2.71 Å [cuboctahedron]"}, "shortest_distances_of_other_pairs_Å": {"Ru–Ru": 3.72}, "lowest_mixture_of_other_formulas": [{"formula": "RuZn6", "space_group": "Fm-3m", "share_of_atoms": 0.778, "formation_energy_eV_per_atom": -0.162, "structure_is_from": "OQMD"}, {"formula": "RuZn3", "space_group": "I4/mmm", "share_of_atoms": 0.222, "formation_energy_eV_per_atom": -0.175, "structure_is_from": "the Materials Project"}], "energy_above_that_mixture_meV_per_atom": 66}, "notes_on_the_results": {"notes": ["Another structure of this formula, one from Alexandria in space group Immm, lies 38 meV per atom below the crystal. That structure has a formation energy of −0.136 eV per atom and 13.6 Å³ per atom, and is listed with 6 atoms in its primitive cell. On its own mesh of k-points, that structure's gap is zero in r²SCAN.", "The magnetic order is undecided, since the lowest states are too close to rank with confidence."]}, "run_times": {"relaxation_and_ground_state": ["The learned potential PET-MAD, first guess at the structure, which DFT may not use (6 atoms): 15 s on 4 vCPUs (AMD EPYC).", "r²SCAN single point, 10 runs: from 10 s (6 atoms, 400 k-points, light settings) to 36 s (6 atoms, 1,050 k-points, spin-polarised) on 4 vCPUs (Intel Xeon), summing to 3.0 min.", "r²SCAN single point, 3 runs (12 atoms, spin-polarised): from 12 s (240 k-points, light settings) to 21 s (540 k-points) on 16 vCPUs (Intel Xeon), summing to 47 s.", "r²SCAN relaxation (6 atoms, 450 k-points, 11 steps): 37 s on 4 vCPUs (Intel Xeon).", "r²SCAN relaxation, 4 runs: from 10 s (6 atoms, 1,050 k-points, 6 steps) to 36 s (6 atoms, 1,050 k-points, spin-polarised, 12 steps) on 16 vCPUs (Intel Xeon), summing to 95 s.", "r²SCAN single point with band energies (12 atoms, 540 k-points, bands at 249 k-points, spin-polarised): 34 s on 16 vCPUs (Intel Xeon).", "Together these used 62 vCPU-minutes."]}}